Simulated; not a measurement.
{"title": "On SrF₂(111), one Sr atom takes 2 I in exchange for the surface's halide", "sort": "ligand exchange", "process": "A model of a step in thermal atomic layer etching. Materials and reagents are varied systematically, so this pair needn't be a known or workable etch.", "surface": "SrF₂(111). The reacting atom is one of the top Sr atoms, chosen for its low coordination. It starts with 7 F as neighbours, of which no F is terminal.", "notation": "Each energy is that of its equation's right side less the left, so it's negative where energy is released. What isn't in square brackets is a gas.", "series": [{"series": "On fluorides and fluorinated surfaces, a metal atom takes 2 I in exchange for the surface's halide", "what_changes": "the surface", "here": "SrF₂(111)"}, {"series": "On the (111) face of a fluorite difluoride, a metal atom takes 2 I in exchange for the surface's halide", "what_changes": "the compound", "here": "SrF₂"}, {"series": "On SrF₂(111), one Sr atom takes 2 of an anionic ligand in exchange for the surface's halide", "what_changes": "the ligand", "here": "I"}, {"series": "On SrF₂(111), one Sr atom takes one I after another", "what_changes": "their number", "here": 2}, {"series": "On fluorides and fluorinated surfaces, a metal atom takes as many I as its valence", "what_changes": "the surface", "here": "SrF₂(111)"}], "method": {"slab": "The slab was cut from the crystal, at r²SCAN+rVV10's lattice, as a stoichiometric and nonpolar one whose ending the learned potential PET-MAD chose. Both its sides were relaxed in r²SCAN+rVV10 before its lowest atoms were held. For this record DFT relaxed all but the 18 held atoms of the slab's 81 (Sr₂₇F₅₄), in a periodic cell of 12.23 by 12.23 Å at 60° (1.29 nm²) that is 27.5 Å high.", "dft": "Plane-wave PAW DFT in our DFT code, with a cutoff of 570 eV (around which the plane waves fade out), the Γ point alone, Gaussian smearing of 0.02 eV and a dipole correction. Each gas is one molecule in a box, at the same cutoff. Structures were converged on r²SCAN+rVV10's own forces, to 0.03 eV/Å unless a doubt says otherwise, by our optimiser, in which a learned potential only chooses the next point. Each energy is then a single point with a search for lower electronic states, magnetic ones included. The values in HSE06-D3(BJ), rev-vdW-DF2, RPBE and ωB97M-V are such single points on r²SCAN+rVV10's structures, and not those methods' own minima or saddles. RPBE has no dispersion term, so can put a state that dispersion binds, as it does a large adsorbed molecule, far too high.", "search": "Each changed surface was searched with the potential PET-MAD-S 1.6, learned from r²SCAN without spin, with D3(BJ) added, in 144 to 480 relaxations from random starts, short hot dynamics, ligands placed anew and hops of anions. Only forms in which every ligand is whole and bonded to the reacting atom, and no other metal atom has moved by over 1.6 Å, were counted. Those counts include a deeper search, from new starts and with more moves of anions, for the surface with 2 I on its Sr atom and 2 F fewer and the surface without its Sr atom and 2 F. The vacancy was also searched without the limit on moves, which gained 0.1 eV at most. Molecules' shapes and spins were searched with the learned potential OrbMol-v2. DFT relaxed the lowest one or few of each, and its own lowest is given. A lower form may exist.", "crystal": "The bulk crystal is SrF₂ in the space group Fm-3m, relaxed in r²SCAN+rVV10, with a 6×6×6 mesh of k-points."}, "known_errors": ["This sort missed our check against the temperatures at which chlorosilanes and TiCl₄ begin to etch fluoride powders, which tests only an order. Over 17 cases, the energy of an atom's whole removal from one flat face in r²SCAN+rVV10 put 28 of 38 like pairs (74%) in the measured order, where the mark was 75% and chance gives 50%. Those cases rest on seven slabs, and no other ligand or sort of surface was tested.", "A search with twice the effort and another seed led DFT to a form of one of the changed surfaces over 0.1 eV lower in 11 of 46 repeated cases (by up to 1.33 eV). Those repeats were made without any deeper search. On halides, slabs with 1.5 to 2.1 times the atoms changed 12 cases' energies by 0.076 eV on average (2.1% of their mean size), and by at most 0.22. VASP, on the same structures and where it found the same total moments, changed 26 cases' energies by 0.035 eV on average (1.3% of their mean size), and by at most 0.18. A finer k-mesh changed 24 cases' energies by 0.007 eV on average (0.2% of their mean size), and by at most 0.08.", "With two or more ligands on the atom, one search alone can miss a far lower form. ", "Molecules and crystals passed our check of the changes between like cases, against measured or tabulated enthalpies, which include the vibrations that these energies lack. r²SCAN+rVV10's mean errors, with their shares of the enthalpies' mean size, were 0.17 eV (5%) for 19 sublimations of halides, 0.10 eV (9%) for 13 gaseous dimers and adducts, 0.31 eV (33%) for 9 gas reactions that each exchange two to four F for Cl (half of it from InF₃ alone) and 0.33 eV (35%) for 4 reactions that form gaseous acetylacetonates. In the first two groups its values mostly lie above the enthalpies. On r²SCAN+rVV10's structures the four shares were 4, 8, 50 and 52% in HSE06-D3(BJ); 11, 10, 39 and 46% in rev-vdW-DF2; 43, 42, 41 and 53% in RPBE; 4, 5, 35 and 24% in ωB97M-V.", "Energies are electronic ones, extrapolated to no smearing, with no zero-point, thermal or entropy terms and no spin–orbit coupling. They hold for this slab and coverage, and the slab's size wasn't varied for this case.", "These are differences between minima. No barrier was calculated, nor any decomposition of the ligands, and each gas is the one written molecule, though some would condense or form larger ones."], "values": [{"quantity": "energy to take up the last ligand from its acid", "definition": "[the surface with 1 I on its Sr atom and 1 F fewer] + HI → [the surface with 2 I on its Sr atom and 2 F fewer] + HF", "eV": {"r²SCAN+rVV10": -0.04, "HSE06-D3(BJ)": -0.32, "rev-vdW-DF2": 0.09, "RPBE": 0.26, "ωB97M-V": -0.09}, "agreement": "The 4 methods with dispersion disagree on the sign, and span 0.41 eV. RPBE, without dispersion, has the opposite sign to r²SCAN+rVV10."}, {"quantity": "energy for the atom to leave with its ligands", "definition": "[the surface with 2 I on its Sr atom and 2 F fewer] → [the surface without its Sr atom and 2 F] + SrI₂", "eV": {"r²SCAN+rVV10": 6.3, "HSE06-D3(BJ)": 6.51, "rev-vdW-DF2": 5.76, "RPBE": 4.15, "ωB97M-V": 6.38}, "agreement": "The 4 methods with dispersion agree on the sign, and span 0.75 eV, or 12% of r²SCAN+rVV10's value. RPBE, without dispersion, has the same sign as r²SCAN+rVV10."}, {"quantity": "energy for the atom to leave as its plain halide", "definition": "[the starting surface] → [the surface without its Sr atom and 2 F] + SrF₂", "eV": {"r²SCAN+rVV10": 6.8, "HSE06-D3(BJ)": 6.65, "rev-vdW-DF2": 6.22, "RPBE": 5.05, "ωB97M-V": 6.88}, "agreement": "The 4 methods with dispersion agree on the sign, and span 0.66 eV, or 10% of r²SCAN+rVV10's value. RPBE, without dispersion, has the same sign as r²SCAN+rVV10."}, {"quantity": "energy of the whole removal from this site", "definition": "[the starting surface] + 2 HI → [the surface without its Sr atom and 2 F] + SrI₂ + 2 HF", "eV": {"r²SCAN+rVV10": 6.0, "HSE06-D3(BJ)": 5.66, "rev-vdW-DF2": 5.74, "RPBE": 4.45, "ωB97M-V": 5.99}, "agreement": "The 4 methods with dispersion agree on the sign, and span 0.34 eV, or 6% of r²SCAN+rVV10's value. RPBE, without dispersion, has the same sign as r²SCAN+rVV10."}, {"quantity": "energy of the whole removal from the bulk crystal", "definition": "[one Sr atom's share of the bulk crystal] + 2 HI → SrI₂ + 2 HF", "eV": {"r²SCAN+rVV10": 3.84, "HSE06-D3(BJ)": 3.6, "rev-vdW-DF2": 3.72, "RPBE": 2.69, "ωB97M-V": 3.75}, "agreement": "The 4 methods with dispersion agree on the sign, and span 0.24 eV, or 6% of r²SCAN+rVV10's value. RPBE, without dispersion, has the same sign as r²SCAN+rVV10."}, {"quantity": "energy to take up the last ligand from another reagent", "definition": "[the surface with 1 I on its Sr atom and 1 F fewer] + SiI₄ → [the surface with 2 I on its Sr atom and 2 F fewer] + SiFI₃", "eV": {"r²SCAN+rVV10": -0.61, "HSE06-D3(BJ)": -0.7, "rev-vdW-DF2": -0.41, "RPBE": -0.22, "ωB97M-V": -0.67}, "agreement": "The 4 methods with dispersion agree on the sign, and span 0.29 eV, or 48% of r²SCAN+rVV10's value. RPBE, without dispersion, has the same sign as r²SCAN+rVV10."}, {"quantity": "energy of the whole removal from this site by that reagent", "definition": "[the starting surface] + 2 SiI₄ → [the surface without its Sr atom and 2 F] + SrI₂ + 2 SiFI₃", "eV": {"r²SCAN+rVV10": 4.86, "HSE06-D3(BJ)": 4.92, "rev-vdW-DF2": 4.74, "RPBE": 3.48, "ωB97M-V": 4.84}, "agreement": "The 4 methods with dispersion agree on the sign, and span 0.18 eV, or 4% of r²SCAN+rVV10's value. RPBE, without dispersion, has the same sign as r²SCAN+rVV10."}], "notes": ["In the search for the surface with 2 I on its Sr atom and 2 F fewer, the learned potential met a form 0.23 eV below its own lowest, in which a ligand was no longer bonded to the reacting atom, and which DFT didn't calculate. That form was passed over, so the state may be metastable."], "states": {"about": "All of these are r²SCAN+rVV10's, unless a key names another method. An atom's number is its place in the cell, and a bonded neighbour is any atom within about 1.3 times the sum of the covalent radii. A slab's gap and edges are those of the whole thin slab at its k-points, surface states and underside included, so they aren't the material's own. Where a molecule has no bound empty level, its LUMO is a state of its box. The dipole is the whole cell's, and is positive where its positive end is on top. Numbers differ from state to state. Positions are those of the reacting atom, its ligands and their bonded neighbours, or of the atoms around a vacancy, with the vacuum along +z.", "each": [{"state": "the starting surface", "formula": "Sr₂₇F₅₄", "bonded_neighbours_Å": {"Sr21": "F45 2.47, F70 2.49, F71 2.49, F65 2.49, F43 2.50, F63 2.50, F44 2.50"}, "bonds_that_tie_it_to_the_surface_Å": {"Sr21": [2.47, 2.49, 2.49, 2.49, 2.5, 2.5, 2.5]}, "bader_charges_e": {"Sr21": 1.72}, "gap_eV": {"r²SCAN+rVV10": 7.2, "HSE06-D3(BJ)": 8.32}, "band_edges_from_the_vacuum_eV": {"r²SCAN+rVV10": {"highest_filled": -8.15, "lowest_empty": -0.95}, "HSE06-D3(BJ)": {"highest_filled": -9.22, "lowest_empty": -0.9}}, "dipole_e_Å": 0.0, "positions_Å": "Sr21 10.19 3.53 13.45; F43 10.19 1.17 12.61; F44 12.23 4.70 12.61; F45 10.19 3.53 10.98; F63 8.15 4.70 12.61; F65 12.23 2.35 14.26; F70 10.19 5.88 14.25; F71 8.15 2.35 14.26"}, {"state": "the surface with 1 I on its Sr atom and 1 F fewer", "formula": "Sr₂₇IF₅₃", "bonded_neighbours_Å": {"Sr21": "F43 2.44, F69 2.44, F64 2.44, F44 2.48, F70 2.50, F62 2.50, I81 3.34"}, "bonds_that_tie_it_to_the_surface_Å": {"Sr21": [2.44, 2.44, 2.44, 2.48, 2.5, 2.5]}, "ligands'_bonds_to_metal_atoms_Å": ["I: I81–Sr19 3.35, I81–Sr21 3.34, I81–Sr24 3.34"], "rise_from_its_starting_place_Å": 0.01, "bader_charges_e": {"Sr21": 1.69, "I81": -0.79}, "gap_eV": {"r²SCAN+rVV10": 5.16, "HSE06-D3(BJ)": 5.61}, "dipole_e_Å": -0.44}, {"state": "the surface with 2 I on its Sr atom and 2 F fewer", "formula": "Sr₂₇I₂F₅₂", "bonded_neighbours_Å": {"Sr21": "F69 2.40, F43 2.43, F62 2.44, F68 2.49, F44 2.50, I80 3.35, I81 3.35"}, "bonds_that_tie_it_to_the_surface_Å": {"Sr21": [2.4, 2.43, 2.44, 2.49, 2.5]}, "ligands'_bonds_to_metal_atoms_Å": ["I: I80–Sr21 3.35, I80–Sr25 3.33, I80–Sr27 3.27", "I: I81–Sr20 3.27, I81–Sr21 3.35, I81–Sr22 3.33"], "rise_from_its_starting_place_Å": 0.04, "bader_charges_e": {"Sr21": 1.66, "I80": -0.78, "I81": -0.78, "sum over the ligands": -1.56}, "gap_eV": {"r²SCAN+rVV10": 4.61, "HSE06-D3(BJ)": 5.04}, "band_edges_from_the_vacuum_eV": {"r²SCAN+rVV10": {"highest_filled": -6.61, "lowest_empty": -2.0}, "HSE06-D3(BJ)": {"highest_filled": -7.01, "lowest_empty": -1.97}}, "dipole_e_Å": -0.79, "positions_Å": "Sr20 8.06 7.10 13.43; Sr21 10.11 3.48 13.49; Sr22 12.32 7.11 13.47; Sr25 14.35 3.58 13.47; Sr27 12.22 -0.11 13.43; F43 10.27 1.21 12.63; F44 10.18 3.52 10.99; F62 8.22 4.76 12.63; F68 12.15 4.66 12.70; F69 8.11 2.33 14.19; I80 12.29 2.24 15.70; I81 10.12 5.99 15.70"}, {"state": "HI", "formula": "HI", "bonded_neighbours_Å": {"H1": "I2 1.61"}, "bader_charges_e": {"H1": -0.06, "I2": 0.06}}, {"state": "HF", "formula": "HF", "bonded_neighbours_Å": {"H1": "F2 0.92"}, "bader_charges_e": {"H1": 0.72, "F2": -0.72}}, {"state": "the surface without its Sr atom and 2 F", "formula": "Sr₂₆F₅₂", "other_starts_relaxed_by_dft_lie_higher_by_eV": [0.28, 0.48], "bonded_neighbours_Å": {"F62": "Sr20 2.35, Sr19 2.44, Sr18 2.46", "F42": "Sr26 2.36, Sr23 2.44, Sr8 2.46", "F43": "Sr21 2.41, Sr24 2.41, Sr9 2.51", "F44": "Sr9 2.38, Sr18 2.38, Sr8 2.38", "F68": "Sr19 2.34, Sr23 2.34", "Sr20": "F62 2.35, F50 2.39, F51 2.41, F69 2.43, F52 2.46, F65 2.49", "Sr26": "F42 2.36, F50 2.38, F53 2.41, F63 2.43, F56 2.46, F65 2.48", "Sr24": "F58 2.36, F61 2.40, F43 2.41, F67 2.44, F56 2.46, F64 2.47"}, "gap_eV": {"r²SCAN+rVV10": 5.98, "HSE06-D3(BJ)": 7.01}, "dipole_e_Å": 0.24, "positions_Å": "Sr20 8.00 7.05 13.36; Sr24 8.29 14.25 13.37; Sr26 6.03 10.44 13.36; F42 4.12 11.61 12.62; F43 6.28 15.40 12.67; F44 10.20 3.54 10.73; F62 8.04 4.81 12.62; F68 7.66 2.07 14.63"}, {"state": "SrI₂", "formula": "SrI₂", "bonded_neighbours_Å": {"Sr1": "I3 2.99, I2 2.99"}, "bader_charges_e": {"Sr1": 1.62, "I2": -0.81, "I3": -0.81}, "homo_lumo_gap_eV": {"r²SCAN+rVV10": 3.91, "HSE06-D3(BJ)": 4.07}, "positions_Å": "Sr1 7.99 8.01 9.00; I2 8.67 7.80 6.09; I3 7.35 8.21 11.91"}, {"state": "SrF₂", "formula": "SrF₂", "bonded_neighbours_Å": {"Sr1": "F3 2.11, F2 2.11"}, "bader_charges_e": {"Sr1": 1.68, "F3": -0.84}}, {"state": "SiI₄", "formula": "SiI₄", "bonded_neighbours_Å": {"Si1": "I5 2.44, I3 2.44, I2 2.44, I4 2.44"}, "bader_charges_e": {"Si1": 2.04, "I5": -0.51}}, {"state": "SiFI₃", "formula": "SiI₃F", "bonded_neighbours_Å": {"Si1": "F2 1.58, I5 2.42, I3 2.42, I4 2.42"}, "bader_charges_e": {"Si1": 2.5, "F2": -0.87, "I5": -0.54}}]}, "run_times": ["r²SCAN+rVV10 relaxation in our DFT code, with the learned potential PET-MAD choosing the steps, 9 runs (78 to 81 atoms): 25 to 84 s each on 16 vCPUs (AMD EPYC).", "r²SCAN+rVV10 single point in our DFT code, with a search for lower electronic states, 9 runs (78 to 81 atoms): 33 to 52 s each on 16 vCPUs (AMD EPYC).", "search for low forms with the learned potential PET-MAD and D3(BJ), 7 runs (78 to 81 atoms): 684 to 2,594 s each on 16 vCPUs (AMD EPYC, Intel Xeon).", "search for low forms with the learned potential PET-MAD and D3(BJ) (81 atoms): 1,567 s on 32 vCPUs (AMD EPYC).", "rev-vdW-DF2 single point in our DFT code, with a search for lower electronic states, 5 runs (78 to 81 atoms): 29 to 105 s each on 16 vCPUs (AMD EPYC, AMD EPYC 9755, Intel Xeon).", "RPBE single point in our DFT code, with a search for lower electronic states, 5 runs (78 to 81 atoms): 20 to 111 s each on 16 vCPUs (AMD EPYC, AMD EPYC 9755, Intel Xeon).", "HSE06-D3(BJ) single point in our DFT code, with a search for lower electronic states, 3 runs (78 to 81 atoms): 13 to 14 s each on one H200.", "ωB97M-V single point in our DFT code, with a search for lower electronic states, 2 runs (78 to 81 atoms): 20 to 23 s each on one H200.", "HSE06-D3(BJ) single point in our DFT code, with a search for lower electronic states, 2 runs (81 atoms): 14 s each on one H100.", "ωB97M-V single point in our DFT code, with a search for lower electronic states, 3 runs (78 to 81 atoms): 22 to 28 s each on one H100.", "search for a molecule's low forms with the learned potential OrbMol-v2, 6 runs (2 to 5 atoms): 8 to 16 s each on 8 vCPUs (AMD EPYC).", "r²SCAN+rVV10 relaxation of a molecule in our DFT code, with the learned potential OrbMol-v2 choosing the steps, 6 runs (2 to 5 atoms): 12 to 28 s each on 16 vCPUs (AMD EPYC, Intel Xeon).", "r²SCAN+rVV10 single point of a molecule in our DFT code, with a search for lower electronic states, 6 runs (2 to 5 atoms): 29 to 75 s each on 8 vCPUs (AMD EPYC).", "rev-vdW-DF2 single point of a molecule in our DFT code, with a search for lower electronic states, 6 runs (2 to 5 atoms): 18 to 31 s each on 8 vCPUs (AMD EPYC).", "RPBE single point of a molecule in our DFT code, with a search for lower electronic states, 6 runs (2 to 5 atoms): 9 to 14 s each on 8 vCPUs (AMD EPYC).", "HSE06-D3(BJ) single point of a molecule in our DFT code, with a search for lower electronic states, 3 runs (2 to 3 atoms): 19 to 25 s each on 8 vCPUs (AMD EPYC).", "ωB97M-V single point of a molecule in our DFT code, with a search for lower electronic states, 3 runs (2 to 3 atoms): 66 to 90 s each on 8 vCPUs (AMD EPYC).", "HSE06-D3(BJ) single point of a molecule in our DFT code, with a search for lower electronic states (3 atoms): 10 s on one H100.", "ωB97M-V single point of a molecule in our DFT code, with a search for lower electronic states (3 atoms): 16 s on one H100.", "HSE06-D3(BJ) single point of a molecule in our DFT code, with a search for lower electronic states, 2 runs (5 atoms): 11 to 17 s each on one H200.", "ωB97M-V single point of a molecule in our DFT code, with a search for lower electronic states, 2 runs (5 atoms): 18 to 20 s each on one H200.", "r²SCAN+rVV10 single point of the bulk crystal in our DFT code, with a search for lower electronic states (3 atoms): 4 s on 16 vCPUs (AMD EPYC).", "rev-vdW-DF2 single point of the bulk crystal in our DFT code, with a search for lower electronic states (3 atoms): 4 s on 16 vCPUs (AMD EPYC).", "RPBE single point of the bulk crystal in our DFT code, with a search for lower electronic states (3 atoms): 3 s on 16 vCPUs (AMD EPYC).", "HSE06-D3(BJ) single point of the bulk crystal in our DFT code, with a search for lower electronic states (3 atoms): 30 s on 16 vCPUs (AMD EPYC).", "ωB97M-V single point of the bulk crystal in our DFT code, with a search for lower electronic states (3 atoms): 18 s on one H200."]}